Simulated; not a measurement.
{"formula": "TbTaO4", "space_group": "C2/c", "property": "point defect", "of": {"defect": "Pr on Tb's site"}, "method": {"name": "HSE06 supercell at one k-point, with the atoms held where r²SCAN left them after a search in PBEsol, and corrected for its size, with the 4f electrons of Pr held in the core, as many as Pr³⁺ has", "program": "VASP 6.6.1, with our DFT code for the band gap and the permittivities, and pydefect 0.10.1 for the correction", "known_error": "This sort of defect wasn't checked systematically, but donors' levels deeper than 0.1 eV were 0.3 eV from measured ones on average, and anion vacancies' 0.5 eV; any level at which the 4f shell of Pr gains or loses an electron is missing, and so is any charge that needs one."}, "notes": ["Charges from +2 to −2 were calculated, in a supercell of 60 atoms whose images lie 9.9 Å apart. There, at one mean-value k-point, away from Γ, VASP relaxed 17 defect structures with PBEsol, and then, with r²SCAN, the best at each charge that the defect held. A relaxation stops, often at its first step in the second functional, once it is predicted to gain under 4 meV more in the first or 8 meV in the second, and that gain is counted. One that runs out of steps may have up to 50 meV left. The size correction (after Kumagai and Oba) uses a static permittivity of 13 to 30 by axis.", "An electron that might trap itself beside it wasn't sought.", "The remaining notes are on the crystal's structure and ground state.", "Tb is calculated as trivalent, with its 4f electrons held in the core, so their moment and levels are left out. Its PAW file is pslibrary's, regenerated with an added f projector that was set by agreement with VASP.", "Tb's filled 4f level can really lie above the anions' bands, and narrow the gap greatly.", "The gap in r²SCAN is usually too narrow, unless a real 4f level lies inside it.", "The ground state's values with spin–orbit coupling are our DFT code's without it, plus the changes that VASP finds in r²SCAN, since our DFT code can't add it with our PAW files that hold 4f electrons in the core."], "caution": "Some of these results are doubtful; see the notes after them.", "structure": {"cell": {"a": 7.01, "b": 10.995, "c": 5.07, "beta": 130.61}, "sites": [["Tb", "4e", 0, 0.1313, 0.25], ["Ta", "4e", 0, 0.6017, 0.25], ["O", "8f", 0.1564, 0.2905, 0.6602], ["O", "8f", 0.2421, 0.4686, 0.21]], "relaxed_in": "r²SCAN", "starting_structure": "a calculated one from the Materials Project"}, "values": {"stable_charges": null, "transition_levels": null}, "ground_state": {"method": "r²SCAN", "program": "our DFT code", "energy_above_hull_meV_per_atom": 0, "magnetic_order_without_4f_moments": "none"}, "notes_on_the_results": {"notes": ["VASP then ran HSE06 on two of the defect's structures and on the perfect cell, with the atoms held. Those are the states that were stable in r²SCAN or might become so, and the hybrid hasn't tested any other charge. The valence-band top is the perfect cell's highest level, moved by r²SCAN's step from its k-point to the true top, and the gap of 5.7 eV is HSE06's by our DFT code. These values leave out spin–orbit coupling, which narrows the ground state's gap by 0.04 eV. The 4f electrons of Tb are held in the core, so any band edge, level or trapping that they would bring is left out.", "Its levels in HSE06 aren't settled, since the study in r²SCAN, with self-interaction taken out, traps a hole on it, and the hybrid binds it less than that study does, and by under 0.6 eV if at all, on a structure from that study.", "Counting from the valence-band top, the study from r²SCAN's energies, in the same gap, has (+1/0) at 0.46 eV. That study's energy at a charge of +1 isn't plain r²SCAN's, whose self-interaction tends to spread a carrier. The trapped hole's energy is taken from its orbital, as calculated in the same structure without that carrier. Not all of that study's levels are settled.", "These further numbers aren't settled. By HSE06's own states, at +1 and 0, (+1/0) lies 0.24 eV above the valence-band top.", "Another form of this crystal is 4 meV per atom lower, so this one may be unstable to a distortion that this supercell can't hold."]}, "run_times": {"this_property": ["Our DFT code, r²SCAN single point (12 atoms, 75 k-points): 6 s on 4 vCPUs (AMD EPYC).", "Our DFT code, HSE06 single point with band energies (12 atoms, 45 k-points, bands at 5 k-points): 50 s on 16 vCPUs (AMD EPYC).", "Our DFT code, r²SCAN single point with band energies (12 atoms, 128 k-points, bands at 4 k-points): 6 s on 4 vCPUs (AMD EPYC).", "Our DFT code, r²SCAN DFPT Γ-point phonons, permittivity and Born charges with their ground state (12 atoms, 75 k-points, 144-point k-mesh for the field's response in a reduced basis, 672-point k-mesh for the sum of the electric susceptibility): 3.7 min on 16 vCPUs (AMD EPYC).", "pydefect, finite-size charge corrections, 21 runs: 1 to 3 s each on 4 vCPUs, summing to 41 s.", "Its runs, timed or not, include those on the perfect crystal, and the semilocal search for the defect's structures."]}}